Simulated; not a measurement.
{"formula": "KV2O4(IO3)3", "space_group": "Ima2", "property": "relaxed structure and formation energy", "method": {"name": "r²SCAN", "program": "our DFT code", "known_error": "On oxides and halides in our tests, it missed measured formation enthalpies by 0.07 eV per atom and volumes by 1% on average. Its competing phases and elements may have used any of our builds. Put on one zero, their energies agreed within 0.13 meV per atom in nine of ten, but about one magnetic run in fifty ended in another state."}, "notes": ["A learned potential took the relaxation's first steps, and DFT finished it. No distortion of lower symmetry was looked for, except any that an order of spins or orbitals brings, so the crystal may be unstable against one.", "The values with spin–orbit coupling rest on a further run, with no atom moved. All the others leave it out. In our tests on six compounds, our DFT code and VASP differed by 0.01 eV per atom on average in the coupling's effect on the formation energy.", "The hull is built from a list of measured and predicted phases of these elements, in the same method. Most of those were relaxed by a learned potential and then loosely by DFT, which in a few left the potential's cell as it was.", "In our tests the cohesive energies of 22 transition metals missed by 0.4 eV per atom on average, and a compound carries its elements' errors in proportion.", "A label such as I1 counts that element's sites, in the structure's order.", "The formation energy is relative to bcc K, bcc V, solid I₂ and O₂ molecules.", "Our list of phases has no other structure of this formula, so none was compared.", "The gap in r²SCAN is typically 20 to 30% too narrow, by our tests."], "structure": {"cell": {"a": 13.806, "b": 10.267, "c": 8.093}, "sites": [["K", "4b", 0.25, 0.1064, 0.0047], ["V", "8c", 0.129, 0.017, 0.4594], ["I", "4b", 0.25, 0.7199, 0.2141], ["I", "8c", 0.0113, 0.2457, 0.2268], ["O", "4a", 0, 0, 0.5043], ["O", "4b", 0.25, 0.5191, 0.8795], ["O", "4b", 0.25, 0.6525, 0.4179], ["O", "8c", 0.0408, 0.1581, 0.9037], ["O", "8c", 0.1005, 0.11, 0.2551], ["O", "8c", 0.0973, 0.6597, 0.7982], ["O", "8c", 0.1496, 0.6175, 0.1309], ["O", "8c", 0.1531, 0.141, 0.5743]], "relaxed_in": "r²SCAN", "before_relaxation": {"source": "a measured one from the Crystallography Open Database", "space_group": "Ima2", "cell": {"a": 14.136, "b": 10.201, "c": 8.064}, "sites": [["K", "4b", 0.25, 0.1102, 0], ["V", "8c", 0.1285, 0.0163, 0.4576], ["I", "4b", 0.25, 0.7178, 0.2138], ["I", "8c", 0.0088, 0.2446, 0.2306], ["O", "4a", 0, 0, 0.5167], ["O", "4b", 0.25, 0.5158, 0.8722], ["O", "4b", 0.25, 0.6489, 0.4195], ["O", "8c", 0.0384, 0.1574, 0.9034], ["O", "8c", 0.0968, 0.111, 0.2551], ["O", "8c", 0.0973, 0.6564, 0.8021], ["O", "8c", 0.1522, 0.6196, 0.1287], ["O", "8c", 0.1542, 0.1411, 0.5747]]}}, "values": {"formation_energy_eV_per_atom": -1.263, "energy_above_hull_meV_per_atom": 4, "cohesive_energy_eV_per_atom": 3.94, "band_gap_eV": 1.85, "gap_is_direct": true, "least_direct_gap_eV": 1.85, "density_g_per_cm3": 4.22, "volume_Å3_per_atom": 15.1, "magnetic_order": "none", "formation_energy_with_spin_orbit_eV_per_atom": -1.253, "band_gap_with_spin_orbit_eV": 1.85, "least_direct_gap_with_spin_orbit_eV": 1.85, "dimensions_of_bonding": 3, "is_polar": true, "nearest_neighbours_Å": {"V–O": 1.61, "I–O": 1.79, "K–O": 2.75}, "neighbours": {"K": "8 O at 2.75 to 3.30 Å [2 more O at 3.75 Å]", "V": "6 O (1 at 1.61, 4 at 1.83 to 1.98 and 1 at 2.28 Å) [VO₆ octahedron, uneven bonds, angles 79 to 100°]", "I1 and I2": "3 O at 1.79 to 1.87 Å [IO₃ trigonal pyramid]", "O1": "2 V at 1.83 Å (157° apart)", "O2": "2 V at 1.83 Å (132° apart) and 1 K at 3.30 Å", "O3 and O4": "1 I at 1.79 Å and 1 K at 2.75 to 3.05 Å", "O5": "1 I at 1.87 Å, 1 V at 1.95 Å (I–O–V 127°) and 1 K at 2.89 Å", "O6": "1 I at 1.83 Å and 1 V at 2.28 Å (I–O–V 136°)", "O7": "1 I at 1.86 Å and 1 V at 1.98 Å (I–O–V 139°)", "O8": "1 V at 1.61 Å and 1 K at 2.97 Å"}, "shortest_distances_of_other_pairs_Å": {"V–V": 3.34}, "lowest_mixture_of_other_formulas": [{"formula": "KI3O8", "space_group": "Pnc2", "share_of_atoms": 0.632, "formation_energy_eV_per_atom": -0.562, "structure_is_by_analogy": true}, {"formula": "V2O5", "space_group": "P4/n", "share_of_atoms": 0.368, "formation_energy_eV_per_atom": -2.478, "structure_is_from": "our own calculations"}], "energy_above_that_mixture_meV_per_atom": 4}, "measured": ["Measured at an unlisted temperature: a = 14.136 Å, b = 10.201 Å and c = 8.064 Å (Sun et al., Journal of the American Chemical Society, 2011; COD 4105915). The relaxed volume is 1.4% smaller. In the measured cell, the relaxed fractional coordinates put every atom within 0.10 Å of its measured place.", "Measured: volume 15.30 Å³/atom (293 K, diffraction)."], "notes_on_the_results": {"notes": ["Through its 6 O, V shares corners with 2 V (V–O–V 132 to 157°) and 3 I. Through its 3 O, each I shares corners with 2 V. That count leaves out K.", "The V₂O₅ in the mixture lies 12 meV per atom below a measured form, which is in space group Pmmn (COD 2020756).", "The relaxed crystal is itself among the listed phases, and the Materials Project or the COD lists a sample in its space group.", "No moments survive from a start with parallel spins.", "The band gap is direct, at the zone-boundary point k = (1, 0, 0). Here k is in the reciprocal axes of the conventional cell."]}, "run_times": {"relaxation_and_ground_state": ["The learned potential PET-OMat, first guess at the structure, which DFT may not use (38 atoms): 9 s on 4 vCPUs (Intel Xeon).", "Our DFT code, r²SCAN single point, 2 runs (38 atoms): 49 s (72 k-points) and 71 s (3×3×3 k-mesh, spin-polarised) on 16 vCPUs (Intel Xeon).", "Our DFT code, r²SCAN single point (38 atoms, 16 k-points): 61 s on 4 vCPUs (Intel Xeon).", "Our DFT code, r²SCAN relaxation (38 atoms, 3×3×3 k-mesh, 8 steps): 70 s on 16 vCPUs (Intel Xeon).", "Our DFT code, r²SCAN single point with band energies, 3 runs (38 atoms, 3×3×3 k-mesh): from 9 s (bands at 4 k-points) to 19 s (bands at 35 k-points) on 16 vCPUs (AMD EPYC), summing to 41 s.", "Our DFT code, r²SCAN+SOC single point with band energies (38 atoms, 16 k-points, bands at 9 k-points): 36 s on 16 vCPUs (AMD EPYC).", "Together these used 76 vCPU-minutes."]}}